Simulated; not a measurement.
{"property": "capture of carriers at a defect's level", "host": "crystalline InGaZnO₄, with Ga and Zn ordered in rows", "formula": "InGaZnO4", "space_group": "P2/m", "defect": "N on a site of O next to an interstitial H", "symbol": "N_O–H_i", "level": "(+1/0)", "lies_on": "site 3 of O's 4 kinds (2 Ga and 2 Zn at a mean 2.03 Å in the crystal)", "method": "Every value is calculated by DFT, and not measured, in our plane-wave PAW DFT code. Each is under its method's name: the screened hybrid HSE06; DD-r²SCAN, which is r²SCAN with a share of 1/ε∞ = 0.247 of unscreened exact exchange; the middle-range hybrid HISS; or plain r²SCAN, whose gap is too narrow. The cell has 168 sites, on r²SCAN's lattice, with one mean-value k-point and smooth cutoffs centred on 510 eV (HSE06 and HISS) and 540 eV (DD-r²SCAN and r²SCAN). Each charge's start came from a search of many sites, shapes and spins in r²SCAN and HSE06, on an earlier build. HSE06 relaxed those starts. To find two states that a downhill path joins, one charge's structure is then given the other charge and relaxed. Each method relaxed both states at those spins, and followed each along the line through the minima, with closed shells kept unpolarised. Lower electronic states were searched for at both minima's structures, and not at the other points. The points take a looser SCF tolerance than the default, which moved a test's energy by under 0.2 meV. Where the carrier leaves its orbital on the defect, the difference of the two curves is extended as a straight line. Levels have Kumagai and Oba's correction (Phys. Rev. B 89, 195205), and count from that method's own band edges. The ions beyond the cell are added, as a second vibration that a point charge displaces, to the relaxation energies, Huang–Rhys factors, light, barriers and cross-sections. Cross-sections follow Alkauskas, Yan and Van de Walle (Phys. Rev. B 90, 075202), on each method's anharmonic curves. All take HSE06's electron–phonon coupling with the bands within 26 meV of the edge, uncorrected for the cell's charge, and a point charge's Sommerfeld factor at HSE06's harmonic mean mass. That analysis is by our own code. There is no spin–orbit coupling, dispersion term, vibrational entropy or narrowing of the gap by vibrations.", "lab_check": {"result": "This kind missed most of the marks that were set before it was compared with measurements. Only its levels passed. The figures are HSE06's, mostly for Si, Ge and GaN, and no gate oxide or silicon nitride was checked.", "levels": "Passed in HSE06 and DD-r²SCAN, and missed in the other two. 55 of 57 were found, and missed by 0.13 eV on average (10% of the gap), and by up to 0.67. DD-r²SCAN's missed by 0.13, HISS's by 0.18 and r²SCAN's by 0.28. Differences within a host missed by 0.14 eV, which is 90% of their mean size, though those over 0.2 eV had the right sign in 93% of pairs. The only three in oxides (Ga₂O₃ and ZnO) were all about 0.4 eV too shallow (34 to 71% of their depth). HSE06's gaps of GaN and AlN are 8% too narrow, and the other hybrids' 5 to 16% too wide. Oxides' gaps may be further off.", "relaxation_energies": "Missed. 20 were too large by 0.17 eV on average (53% of the measured mean), as an offset and not a factor, and the other hybrids' were larger still. In GaN about 0.07 eV of that comes from how the measured ones are defined. Changes within a host were good to 28%, and those over 0.1 eV had the right sign in 96% of pairs. Ten phonon energies were 37% too low, largely as they leave out the ions beyond the cell.", "light": "Missed. All 16 energies were too low, by 0.45 eV on average (17%; DD-r²SCAN's missed by 12% and HISS's by 11%) and by up to 1.3 in ZnO, though changes over 0.2 eV within a host all had the right sign. Ten widths in GaN were within 11% on average, but their order was unreliable.", "cross_sections": "Missed badly. 30 of 44 got a value. The 16 that release under three times their relaxation energy were off by a median factor of 10, and by up to 10⁵. The other 14 were off by a median factor of about 6,000, and by up to 10¹⁰ or more, nearly all too low, as were all 7 at attractive centres.", "barriers": "Missed. The cross-sections' own had a value for only 11, which missed by 0.02 eV on average, or as much as their size. Of the 16 classical barriers on the curves, 8 were under 0.1 eV, and the rest were 0.12 to 2.3 eV. So a high barrier or a small cross-section here doesn't show that the real capture is slow."}, "known_error": "A random sample, of 69 levels of 25 defects, was repeated in HSE06 in a cell about twice as large, at one k-point. In gaps over 2 eV the levels moved by 0.3% of the gap on average, the relaxation energies by 1.5% of their mean and the barriers by 5% of theirs. In narrower gaps those were 1.3%, 7% and 27%, the last mostly in a few cases. Cross-sections typically moved under twofold, but at worst by over 10⁵ (in Ge). By the later, fuller set of those repeats, about one in nine distances between the minima, and one in seven Huang–Rhys factors, moved by 10% or more. Searching 26 crossings in all coordinates changed their barriers by about 20% of their mean, and lowered 5 by over 0.1 eV. In a small cell, VASP's HSE06 repeated 172 sums of the two relaxation energies to 0.3% of their mean in the wider gaps, and to 0.5% in the narrower. In one more it ended in another electronic state, and was 55% higher. A barrier that rests on an extended curve is rough. Searching 61 defects again, with three times the random moves, found a lower state at 7 of their 183 stable charges (4%).", "definitions": "Q is the mass-weighted distance along the straight line from the higher charge's minimum (x = 0) to the lower's (x = 1). A charge's relaxation energy is its energy at the other's structure above its own minimum. Its phonon energy is from the cell's curvature along Q about that minimum, and its Huang–Rhys factor counts the phonons in its relaxation. A barrier on the curves is the least classical energy at which the two states meet, with the carrier at its band's edge. Tunnelling or a crossing off the line can make a real activation energy far lower, and a repulsive centre's field adds to it. Marcus's is (released − λ)²/4λ, for the mean relaxation energy λ, where the two are within twofold. A capture is inverted if it releases more than the final charge's relaxation energy. Light's energies are vertical ones, between the level and that band's edge. They're given where they lie in the gap and both charges keep the carrier on the defect, and don't show that it glows. A width is at half height, for a Gaussian. It takes one vibration along the line for all those in the cell, and so is narrower than they would give wherever soft and stiff ones both take part. A cross-section is for direct capture by many phonons alone, into one final structure, and is the coefficient over √(3kT/m), with the density-of-states mass. It leaves out capture through excited or hydrogen-like states, other vibrations, Auger capture and light, so a real one can be far larger. The carrier is taken to be in its band, though many oxides trap holes by themselves. A host's atom between the sites, with an empty site beside it, has sometimes just swung aside by about 1 Å, with its bonds whole. A small v is a vacancy.", "notes_with_values_in_HSE06_unless_they_name_another_method": ["Some of these results are doubtful; see the notes after them."], "band_gap_eV": {"HSE06": 3.02, "DD-r²SCAN": 4.08, "HISS": 4.04, "r²SCAN": 1.79}, "level_above_valence_band_eV": {"HSE06": 0.21, "DD-r²SCAN": 1.02, "HISS": 0.95}, "distance_between_the_minima_u½Å": {"HSE06": 1.9, "DD-r²SCAN": 4.02, "HISS": 4.18}, "longest_move_of_an_atom_Å": {"HSE06": 0.14, "DD-r²SCAN": 0.41, "HISS": 0.42}, "part_of_each_relaxation_energy_from_ions_beyond_the_cell_eV": 0.26, "states": [{"charge": 1, "net_spin_μB": 1, "structure_in_HSE06": "One N lies on a 4-fold site of O, with 1 H at 1.01 Å, 2 Ga at 1.97 to 1.98 Å and 1 Zn at 2.03 Å. One H lies between the sites, with 1 N at 1.01 Å, 3 O at 2.05 to 2.15 Å, 1 Zn at 2.24 Å, 1 In at 2.25 Å and 2 Ga at 2.25 Å. Those two atoms are 1.01 Å apart.", "relaxation_is_a_rough_one_from_an_extended_curve_in": "HSE06", "relaxation_energy_eV": {"HSE06": 0.6, "DD-r²SCAN": 1.05, "HISS": 1.23}, "phonon_energy_meV": {"HSE06": 30, "DD-r²SCAN": 31, "HISS": 31}, "Huang_Rhys_factor": {"HSE06": 15.0, "DD-r²SCAN": 29.0, "HISS": 35.0}}, {"charge": 0, "net_spin_μB": 0, "structure_in_HSE06": "One N lies on a 4-fold site of O, with 1 H at 1.01 Å, 2 Ga at 1.92 Å and 1 Zn at 2.02 Å. One H lies between the sites, with 1 N at 1.01 Å, 3 O at 2.06 to 2.25 Å, 1 Zn at 2.08 Å, 2 Ga at 2.22 Å and 1 In at 2.28 Å. Those two atoms are 1.01 Å apart.", "relaxation_energy_eV": {"HSE06": 0.76, "DD-r²SCAN": 1.66, "HISS": 1.72}, "phonon_energy_meV": {"HSE06": 34, "DD-r²SCAN": 38, "HISS": 38}, "Huang_Rhys_factor": {"HSE06": 18.0, "DD-r²SCAN": 41.0, "HISS": 42.0}}], "electron_capture": {"reaction": "N_O–H_i(+1) + e⁻ → N_O–H_i(0)", "centre": "attractive", "energy_released_eV": {"HSE06": 2.81, "DD-r²SCAN": 3.06, "HISS": 3.09}, "Marcus's_barrier_eV": {"HSE06": 1.67, "DD-r²SCAN": 0.54, "HISS": 0.44}, "emitted_light_eV": {"HSE06": 2.05, "DD-r²SCAN": 1.4, "HISS": 1.37}, "its_width_at_0_K_eV": {"HSE06": 0.46, "DD-r²SCAN": 0.49, "HISS": 0.49}, "doubts_on_the_cross_section": "In HSE06 the capture releases over three times its relaxation energy, where one vibration gives far too little, and other routes usually take over. The coupling along the line is very weak, as it is where symmetry forbids it, so other vibrations, or a band just past the edge, may carry the capture. An attractive centre often captures much faster through its hydrogen-like states.", "direct_multiphonon_cross_section_at_300_K_cm²": {"HSE06": "under 1e-24"}, "in_HSE06": {"coupling_eV_per_u½Å": 0.0015, "coupling_taken_at": "N_O–H_i(+1)", "Sommerfeld_factor_at_300_K": 6.9}}, "hole_capture": {"reaction": "N_O–H_i(0) + h⁺ → N_O–H_i(+1)", "centre": "neutral", "energy_released_eV": {"HSE06": 0.21, "DD-r²SCAN": 1.02, "HISS": 0.95}, "barrier_rests_on_an_extended_curve_in": "DD-r²SCAN and HISS", "barrier_on_the_curves_eV": {"HSE06": 0.07, "DD-r²SCAN": 0.01, "HISS": 0.05}, "Marcus's_barrier_eV": {"HSE06": 0.08, "DD-r²SCAN": 0.02, "HISS": 0.05}, "absorbed_light_that_frees_the_carrier_eV": {"HSE06": 0.97, "DD-r²SCAN": 2.68, "HISS": 2.67}, "direct_multiphonon_cross_section_at_300_K_cm²": {"HSE06": 1.2e-15}, "in_HSE06": {"coupling_eV_per_u½Å": 0.035, "coupling_taken_at": "N_O–H_i(+1)", "Sommerfeld_factor_at_300_K": 1.0, "coefficient_at_300_K_cm³_per_s": 9.9e-09, "cross_section_cm²": {"150 K": 8.2e-16, "450 K": 1.6e-15}, "its_activation_energy_near_300_K_eV": 0.02}}, "agreement_between_methods": {"the_level_lies": {"in the gap's lower half": "HSE06, DD-r²SCAN and HISS"}, "the_lower_barrier_on_the_curves_is": {"the hole's": "HSE06, DD-r²SCAN and HISS"}, "the_electron's_capture_is": {"inverted": "HSE06, DD-r²SCAN and HISS"}, "the_hole's_capture_is": {"not inverted": "HSE06, DD-r²SCAN and HISS"}, "range_of_λ_among_the_hybrids_as_percent_of_its_mean": 68}, "atoms_in_HSE06": {"orbital_that_takes_the_carrier": "By Löwdin's projections at x = 0.5 and one k-point, which can make like atoms differ, it has 31% on N1 (mostly p), 21% on O1 (mostly p), 9% on O4 (mostly p) and 7% on Zn1 (mostly d), and 3% on the half of the atoms that is furthest from the defect.", "bonds_and_near_distances_that_change_most_Å_from_+1_to_0": ["Zn1–O4 2.152 → 2.295", "N1–O1 2.70 → 2.84", "In3–O1 2.232 → 2.155", "O1–In1 2.276 → 2.201", "In2–O1 2.227 → 2.154", "Zn1–O1 2.019 → 2.087", "Ga2–N1 1.976 → 1.918"], "columns": "atom | place at x = 0, in Å from the defect's middle | move to x = 1, in Å | moments at x = 0 and 1, in μB | Bader charges likewise", "nearest_atoms": ["N1 | -0.02 -0.01 0.50 | 0.00 0.01 0.07 | 0.35 0.00 | -1.28 -1.50", "H1 | 0.02 0.01 -0.50 | 0.09 0.07 0.08 | 0.01 0.00 | 0.39 0.35", "Ga1 | -1.71 1.02 0.53 | 0.03 -0.06 0.01 | 0.02 0.00 | 1.94 1.93", "Ga2 | 0.01 -1.99 0.53 | -0.03 0.06 0.00 | 0.02 0.00 | 1.94 1.93", "Zn1 | 1.73 1.01 0.56 | -0.01 -0.01 -0.02 | 0.09 0.00 | 1.36 1.31", "O1 | 1.59 0.93 -1.45 | 0.03 0.01 -0.10 | 0.25 0.00 | -1.17 -1.31", "O2 | -0.01 -1.90 -1.46 | 0.00 -0.01 -0.01 | 0.02 0.00 | -1.32 -1.33", "O3 | -1.65 0.95 -1.46 | -0.01 0.01 -0.01 | 0.02 0.00 | -1.32 -1.33", "In1 | -0.03 0.00 -2.76 | 0.02 0.01 0.05 | 0.00 0.00 | 1.96 1.95", "Zn2 | 0.01 0.01 3.17 | 0.03 0.02 -0.04 | 0.00 0.00 | 1.35 1.35", "O4 | 1.71 1.00 2.71 | 0.04 0.02 0.12 | 0.08 0.00 | -1.29 -1.34", "In2 | 3.33 0.00 -2.49 | -0.02 0.02 -0.02 | 0.00 0.00 | 1.98 1.97", "In3 | 1.66 2.90 -2.50 | 0.01 -0.03 -0.02 | 0.00 0.00 | 1.98 1.97"]}, "curves_in_HSE06": {"columns": "x | Q in u½Å | the cell's energy in eV above its own minimum, of N_O–H_i(+1) | of N_O–H_i(0). Brackets mark a point that the curve leaves out, as one charge's electrons are changing their state there or before it, and a dash one that wasn't obtained.", "points": ["-2.37 | -4.49 | 2.615 | 5.735", "-1.77 | -3.36 | 1.412 | 3.863", "-1.19 | -2.25 | 0.613 | 2.396", "-0.61 | -1.15 | 0.154 | 1.289", "0.00 | 0.00 | 0.000 | 0.499", "0.25 | 0.47 | 0.024 | 0.281", "0.50 | 0.95 | 0.093 | 0.125", "0.75 | 1.42 | 0.195 | 0.031", "1.00 | 1.90 | (0.296) | 0.000", "1.53 | 2.90 | (0.458) | 0.141", "2.09 | 3.97 | – | 0.602", "2.66 | 5.05 | – | 1.404", "3.25 | 6.17 | – | 2.605"]}, "host_crystal": {"primitive_cell_Å": ["6.6346 0.0248 0.0275", "-1.6479 2.8543 0.0000", "1.6985 0.9806 8.6074"], "supercell_matrix": [[-2, -3, 1], [0, 3, -1], [-1, -3, -1]], "nearest_image_Å": 13.2, "means_over_directions_in_r²SCAN": {"optical_permittivity": 4.05, "static_permittivity": 11.9, "mean_longitudinal_optical_phonon_meV": 70}, "masses_of_one_band_and_valley_in_HSE06": {"electron": {"density_of_states": 0.25, "harmonic_mean": 0.25}, "hole": {"density_of_states": 2.1, "harmonic_mean": 1.7}}}, "notes_on_the_results": {"notes_with_values_in_HSE06_unless_they_name_another_method": ["This N_O–H_i(+1) lies 0.43 eV above the lowest that was found at that charge, and so is metastable. The level between the two charges' lowest states is at 0.65 eV from the valence band's edge.", "N_O–H_i(+1) is never the lowest charge (a negative U), by at least 0.06 eV: +5 and 0 are equal at 0.71 eV from the valence band's edge, though their lowest states and its own aren't all on one kind of site.", "In the search for starts this pair at +1 lay above its separated parts at every Fermi level, so there it isn't bound, and would last only while they can't move.", "In DD-r²SCAN and HISS an atom ended over 0.25 Å from its start, so the values are for another structure than HSE06's.", "In DD-r²SCAN and HISS the carrier changes its orbital on the defect between the minima. The curves keep to one orbital, so barriers beyond that change are less sure.", "In r²SCAN a carrier spread over the cell on relaxing, so there are no values."]}, "run_times": ["HSE06 relaxation and search for lower electronic states in our DFT code, 4 runs (169 atoms): 24 to 39 s each on one H100.", "HSE06 in our DFT code: both charges' relaxations, the points of both curves, and the searches for lower electronic states (169 atoms): 203 s on one H100.", "HSE06 relaxation of the perfect supercell, and band edges in the primitive cell, in our DFT code (168 atoms): 20 s on one H200.", "HSE06 electron–phonon couplings with the band edges in our DFT code (169 atoms): 171 s on one H100.", "DD-r²SCAN in our DFT code: both charges' relaxations, the points of both curves, and the searches for lower electronic states (169 atoms): 274 s on one H100.", "DD-r²SCAN relaxation of the perfect supercell, and band edges in the primitive cell, in our DFT code (168 atoms): 27 s on one H200.", "HISS in our DFT code: both charges' relaxations, the points of both curves, and the searches for lower electronic states (169 atoms): 271 s on one H100.", "HISS relaxation of the perfect supercell, and band edges in the primitive cell, in our DFT code (168 atoms): 41 s on one H200.", "r²SCAN in our DFT code: both charges' relaxations, the points of both curves, and the searches for lower electronic states (169 atoms): 1,085 s on 32 vCPUs (AMD EPYC 9755).", "r²SCAN relaxation of the perfect supercell, and band edges in the primitive cell, in our DFT code (168 atoms): 18 s on 32 vCPUs (AMD EPYC)."]}